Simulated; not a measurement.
{"formula": "MgF2", "space_group": "P4_2/mnm", "property": "relaxed structure and ground state", "method": {"name": "r²SCAN+rVV10", "program": "dft", "in_general": "The crystal is relaxed with density functional theory in a plane-wave PAW code, using r²SCAN+rVV10, with spin. That is r²SCAN, a meta-GGA functional, with the nonlocal rVV10 term for dispersion forces. DFT starts from a learned potential's guess (PET-MAD or PET-OMat) where that lies near the starting structure, and from the starting structure too where the guess goes far. A few collinear magnetic orders are tried wherever a moment survives, and the relaxation keeps the starting symmetry unless such an order lowers it. All this is at 0 K, for perfectly ordered crystals, without zero-point energy, spin–orbit coupling or a Hubbard U."}, "structure": {"cell": {"a": 4.605, "c": 3.039}, "sites": [["Mg", "2a", 0, 0, 0], ["F", "4f", 0.3028, 0.3028, 0]], "relaxed_in": "r²SCAN+rVV10", "starting_structure": "a measured one from the Crystallography Open Database", "before_relaxation": {"space_group": "P4_2/mnm", "cell": {"a": 4.625, "c": 3.052}, "sites": [["Mg", "2a", 0, 0, 0], ["F", "4f", 0.303, 0.303, 0]]}}, "values": {"volume_Å3_per_atom": 10.74, "density_g_per_cm3": 3.21, "formation_energy_eV_per_atom": -3.872, "cohesive_energy_eV_per_atom": 5.07, "band_gap_eV": 8.06, "least_direct_gap_eV": 8.06, "magnetic_order": "none"}, "measured": ["Measured at an unlisted temperature: a = 4.625 Å and c = 3.052 Å (Baur, Acta Crystallographica, 1956; COD 9007434). The relaxed volume is 1.3% smaller. In the measured cell, the relaxed fractional coordinates put every atom within 0.01 Å of its measured place."], "notes_on_the_results": {"notes": ["Relaxed MgF₂: space group P4_2/mnm, 6 atoms in the primitive cell, 10.74 Å³ per atom, 3.21 g/cm³", "Neighbours: Mg has 6 F (2 at 1.97 and 4 at 1.99 Å) [MgF₆ octahedron, angles 80 to 100°]. F has 3 Mg (1 at 1.97 and 2 at 1.99 Å). The shortest Mg–Mg distance is 3.04 Å.", "Formation energy: −3.872 eV per atom, from hcp Mg (space group P6_3/mmc) and F₂ molecules.", "Cohesive energy: 5.07 eV per atom, from free atoms. The elements' own are Mg 1.82, F 0.89.", "Magnetism: no moments survive from a start with parallel spins.", "Band gap (r²SCAN+rVV10): 8.06 eV, direct, at Γ."]}, "run_times": {"this_calculation": ["r²SCAN+rVV10 single point, 2 runs (6 atoms): 3 s (588 k-points) and 6 s (128 k-points, spin-polarised) on 4 vCPUs (Intel Xeon).", "r²SCAN+rVV10 relaxation (6 atoms, 128 k-points, 4 steps): 6 s on 4 vCPUs (Intel Xeon).", "r²SCAN+rVV10 single point with band energies, 2 runs (6 atoms, 128 k-points): 2 s (bands at 3 k-points) and 3 s (bands at 108 k-points) on 4 vCPUs (Intel Xeon).", "Together these used 80 vCPU-seconds."]}}